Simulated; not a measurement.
{"formula": "CaC4O4", "space_group": "I4_1/amd", "property": "phonon spectrum", "method": {"name": "harmonic phonons by finite displacements in r²SCAN", "program": "The DFT code for the forces and phonopy 4.13 for the interpolation, with our own scripts for the force constants and sums", "known_error": "In our tests of r²SCAN on insulators without moments, the highest optical frequency at Γ, without any longitudinal shift, was typically 1.3% from the measured one (91 crystals) and the entropy at 298 K 1.2% (62), with nine in ten within about 6 and 4%, but one soft polar mode was 30% too low."}, "notes": ["The force constants are from frozen waves at 4 distinct wavevectors, on a superlattice that is at least 13 Å across.", "The LO–TO splitting is from Born charges and ε∞ found by perturbation theory with r²SCAN.", "The sums over the modes are given whether or not the crystal survives to each temperature, and leave out anharmonicity and thermal expansion.", "An instability between the calculated wavevectors could be missed, as could a weak one to a uniform strain.", "The Debye temperature is that of a Debye spectrum with the same mean frequency, and can lie far from the usual one, which rests on the sound waves.", "The dispersion's lines are in the reciprocal axes of the conventional cell, and run from Γ up to the wave that doubles the primitive cell. A point with * is interpolated, which is least sure for the lowest branches, and can make a real mode imaginary. At ζ = 0 the longitudinal modes have their shift for that direction.", "Wavevectors q are in the reciprocal axes of the conventional cell.", "The remaining notes are on the crystal's structure and ground state.", "The gap in r²SCAN is typically 20 to 30% too narrow, by our tests."], "caution": "Some of these results are doubtful; see the notes after them.", "structure": {"origin_choice": 2, "cell": {"a": 6.9, "c": 10.211}, "sites": [["Ca", "4a", 0, 0.75, 0.125], ["C", "8e", 0, 0.25, 0.1749], ["C", "8e", 0, 0.25, 0.3159], ["O", "16h", 0, 0.0901, 0.1162]], "relaxed_in": "r²SCAN", "starting_structure": "a calculated one from the Materials Project"}, "values": {"has_imaginary_modes": null, "highest_frequency_cm-1": 2279, "optical_frequencies_at_gamma_cm-1": [60, 60, 80, 83, 92, 92, 98, 98, 125, 131, 134, 135, 135, 150, 150, 171, 179, 238, 238, 246, 246, 285, 285, 287, 287, 386, 397, 612, 612, 620, 620, 694, 698, 766, 766, 774, 774, 889, 891, 1072, 1077, 1408, 1410, 1434, 1436, 1590, 1590, 1618, 1618, 2278, 2279], "frequencies_at_zone_boundary_cm-1": {"q = (0, 0, 1)": [19, 19, 48, 48, 69, 69, 95, 95, 104, 104, 119, 119, 136, 136, 145, 145, 147, 147, 154, 154, 236, 236, 251, 251, 279, 279, 289, 289, 396, 396, 612, 612, 620, 620, 697, 697, 766, 766, 773, 773, 890, 890, 1075, 1075, 1416, 1416, 1454, 1454, 1582, 1582, 1627, 1627, 2278, 2278], "q = (1/2, 0, 1/2)": [35, 41, 72, 78, 83, 90, 101, 105, 107, 109, 125, 127, 134, 143, 146, 147, 160, 171, 197, 205, 229, 234, 247, 266, 267, 268, 273, 297, 384, 396, 612, 617, 617, 620, 700, 703, 766, 771, 772, 773, 885, 893, 1074, 1078, 1406, 1429, 1433, 1434, 1586, 1615, 1622, 1641, 2278, 2279], "q = (1/2, 1/2, 0)": [61, 61, 75, 75, 92, 92, 113, 113, 128, 128, 131, 131, 144, 144, 151, 151, 184, 184, 207, 207, 227, 227, 237, 237, 272, 272, 277, 277, 394, 394, 616, 616, 617, 617, 698, 698, 769, 769, 773, 773, 891, 891, 1075, 1075, 1412, 1412, 1430, 1430, 1587, 1587, 1655, 1655, 2278, 2278]}, "dispersion_cm-1": {"(ζ, 0, 0)": {"ζ = 0": [0, 0, 0, 60, 60, 80, 83, 92, 92, 98, 98, 125, 131, 134, 135, 143, 150, 150, 171, 179, 238, 246, 246, 246, 285, 287, 287, 348, 386, 397, 612, 613, 620, 620, 694, 698, 766, 771, 774, 774, 889, 891, 1072, 1077, 1408, 1410, 1434, 1436, 1590, 1618, 1618, 1655, 2278, 2279], "ζ = 1/2*": [36, 41, 61, 67, 80, 89, 93, 95, 114, 119, 122, 136, 140, 140, 142, 150, 162, 164, 192, 201, 225, 237, 243, 250, 263, 283, 287, 291, 391, 397, 612, 615, 617, 620, 697, 700, 766, 771, 773, 773, 888, 893, 1075, 1077, 1411, 1415, 1434, 1434, 1587, 1613, 1622, 1649, 2278, 2279], "ζ = 1": [19, 19, 48, 48, 69, 69, 95, 95, 104, 104, 119, 119, 136, 136, 145, 145, 147, 147, 154, 154, 236, 236, 251, 251, 279, 279, 289, 289, 396, 396, 612, 612, 620, 620, 697, 697, 766, 766, 773, 773, 890, 890, 1075, 1075, 1416, 1416, 1454, 1454, 1582, 1582, 1627, 1627, 2278, 2278]}, "(ζ, ζ, 0)": {"ζ = 0": [0, 0, 0, 60, 60, 80, 83, 92, 92, 98, 98, 125, 131, 134, 135, 143, 150, 150, 171, 179, 238, 246, 246, 246, 285, 287, 287, 348, 386, 397, 612, 613, 620, 620, 694, 698, 766, 771, 774, 774, 889, 891, 1072, 1077, 1408, 1410, 1434, 1436, 1590, 1618, 1618, 1655, 2278, 2279], "ζ = 1/4*": [40, 63, 73, 81, 86, 91, 96, 98, 107, 115, 127, 128, 132, 142, 150, 150, 155, 165, 172, 173, 228, 242, 248, 248, 276, 276, 282, 325, 389, 397, 614, 614, 618, 619, 696, 698, 766, 772, 772, 774, 889, 892, 1074, 1076, 1410, 1411, 1431, 1433, 1585, 1607, 1633, 1659, 2278, 2279], "ζ = 1/2": [61, 61, 75, 75, 92, 92, 113, 113, 128, 128, 131, 131, 144, 144, 151, 151, 184, 184, 207, 207, 227, 227, 237, 237, 272, 272, 277, 277, 394, 394, 616, 616, 617, 617, 698, 698, 769, 769, 773, 773, 891, 891, 1075, 1075, 1412, 1412, 1430, 1430, 1587, 1587, 1655, 1655, 2278, 2278]}, "(0, 0, ζ)": {"ζ = 0": [0, 0, 0, 60, 60, 80, 83, 92, 92, 98, 98, 125, 131, 135, 135, 150, 150, 171, 179, 225, 238, 238, 246, 246, 285, 285, 287, 287, 386, 397, 612, 612, 620, 620, 698, 709, 766, 766, 774, 774, 889, 891, 1073, 1077, 1408, 1434, 1436, 1489, 1590, 1590, 1618, 1618, 2278, 2279], "ζ = 1/2*": [15, 15, 58, 58, 74, 74, 84, 89, 102, 102, 104, 131, 132, 132, 133, 145, 167, 167, 168, 195, 235, 235, 246, 246, 272, 272, 298, 298, 382, 400, 612, 612, 620, 620, 701, 702, 766, 766, 773, 773, 882, 894, 1074, 1078, 1403, 1435, 1441, 1475, 1584, 1584, 1623, 1623, 2278, 2279], "ζ = 1": [19, 19, 48, 48, 69, 69, 95, 95, 104, 104, 119, 119, 136, 136, 145, 145, 147, 147, 154, 154, 236, 236, 251, 251, 279, 279, 289, 289, 396, 396, 612, 612, 620, 620, 697, 697, 766, 766, 773, 773, 890, 890, 1075, 1075, 1416, 1416, 1454, 1454, 1582, 1582, 1627, 1627, 2278, 2278]}}, "density_of_states": {"bin_width_cm-1": 200, "percent_of_modes": [37, 19, 0, 19, 4, 4, 0, 10, 5, 0, 0, 4]}, "mean_frequency_cm-1": 608, "mean_frequency_by_element_cm-1": {"Ca": 188, "C": 854, "O": 467}, "debye_temperature_of_the_mean_frequency_K": 1167, "widest_gap_cm-1": 618, "branch_groups": [{"branches": 28, "range_cm-1": [0, 348], "kinetic_energy_percent": {"O": 50, "C": 28, "Ca": 21}}, {"branches": 2, "range_cm-1": [380, 403], "kinetic_energy_percent": {"O": 86, "C": 14}}, {"branches": 4, "range_cm-1": [612, 620], "kinetic_energy_percent": {"C": 69, "O": 31}}, {"branches": 2, "range_cm-1": [694, 709], "kinetic_energy_percent": {"O": 58, "C": 41}}, {"branches": 4, "range_cm-1": [766, 774], "kinetic_energy_percent": {"C": 86, "O": 14}}, {"branches": 2, "range_cm-1": [882, 894], "kinetic_energy_percent": {"O": 68, "C": 31}}, {"branches": 2, "range_cm-1": [1072, 1078], "kinetic_energy_percent": {"O": 51, "C": 49}}, {"branches": 4, "range_cm-1": [1403, 1489], "kinetic_energy_percent": {"C": 62, "O": 38}}, {"branches": 4, "range_cm-1": [1582, 1660], "kinetic_energy_percent": {"C": 68, "O": 32}}, {"branches": 2, "range_cm-1": [2278, 2279], "kinetic_energy_percent": {"C": 100}}], "zero_point_energy_meV_per_atom": 113.1, "vibrational_free_energy_meV_per_atom": {"50 K": 113, "100 K": 111, "200 K": 100, "298 K": 83, "600 K": 1, "1000 K": -156}, "vibrational_entropy_J_per_K_mol_atoms": {"50 K": 2.1, "100 K": 6.5, "200 K": 14.0, "298 K": 19.6, "600 K": 32.0, "1000 K": 42.8}, "isochoric_heat_capacity_J_per_K_mol_atoms": {"50 K": 4.2, "100 K": 8.6, "200 K": 12.8, "298 K": 15.4, "600 K": 19.9, "1000 K": 22.5}, "isochoric_specific_heat_at_298_K_J_per_g_K": 0.91, "mean_on_site_force_constant_N_per_m": {"Ca": 102, "C": 825, "O": 419}, "rms_displacement_along_one_axis_at_298_K_Å": null, "rms_displacement_along_one_axis_at_0_K_Å": null, "rms_displacement_by_axis_at_298_K_Å": null}, "ground_state": {"method": "r²SCAN", "program": "dft", "energy_above_hull_meV_per_atom": 352, "magnetic_order": "none"}, "notes_on_the_results": {"notes": ["The optical frequencies at Γ are without the shift of the longitudinal modes, which takes none above the highest.", "The zone's boundary is listed only where a wave doubles the cell. The softest mode there has 64% of its kinetic energy on O, 26% on Ca and 11% on C, and moves the atoms mostly perpendicular to c. O moves furthest.", "A mode at Γ or on the zone's boundary is too soft, beside the calculation's noise, to be sure of its frequency or that it's real, so the displacements are unsettled and may be far off, and the sums at 50 to 200 K are less sure than the rest."]}, "run_times": {"this_property": ["r²SCAN single point, 11 runs (18 atoms, 4×4×4 k-mesh): 10 to 29 s each on 4 vCPUs, summing to 3.5 min.", "r²SCAN single point, 30 runs (36 atoms, 32 k-points): 8 to 29 s each on 16 vCPUs, summing to 6.5 min.", "r²SCAN DFPT permittivity and Born charges with their ground state (18 atoms, 75 k-points, further k-points of its own for the field's response): 24 s on 4 vCPUs (Intel Xeon Platinum 8488C).", "phonopy, phonon spectrum and thermal properties from given force constants (18 atoms): 5 s on 4 vCPUs (AMD EPYC).", "phonopy, phonon density of states from given force constants (18 atoms): 3 s on 4 vCPUs (AMD EPYC).", "phonopy, phonon dispersion from given force constants (18 atoms): 2 s on 4 vCPUs (AMD EPYC).", "Together these used 2.0 vCPU-hours."]}}